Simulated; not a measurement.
{"fragment": "SiH", "formula": "SiH", "face": "Ti₅Si₃(0001)", "about": "Part of a network of reactions for the thermal atomic layer deposition of Ti5Si3 on itself. The slab was cut from the crystal at rev-vdW-DF2's lattice (a = 7.444, c = 5.105 Å), and is 7.7 Å thick, with its lowest 53% of atoms held and Si and Ti outermost. In rev-vdW-DF2 it had the lowest surface energy of 13 endings of 3 low-index faces that aren't polar, each in its smallest cell, at chemical potentials midway between those of the film's equilibria with its two neighbouring solids. It's a magnet in rev-vdW-DF2, with up to 0.3 μB on an atom, and the learned potentials that proposed its structures take no spin. In rev-vdW-DF2's tests of this slab with Cl, CO and an adatom, a finer k-mesh than the energies' moved an energy of adsorption by up to 0.005 eV (0.2%), and more held layers by 0.08 eV (3.8%), where the percentages are of those energies' mean size. The moments lie in the slab's held underside, and the calculated crystal has none. They vary by a few μB a cell with the method and the k-mesh, at little cost in energy. r²SCAN+rVV10 would make the clean slab a stronger magnet, and 10 meV an atom lower than without spin, but that state isn't used.", "method": "Plane-wave PAW DFT. rev-vdW-DF2 made the structures and vibrations, from starts that learned potentials proposed, and r²SCAN+rVV10, optB88-vdW and RPBE are single points on those structures. optB88-vdW is close kin to rev-vdW-DF2, so their agreement shows little, and RPBE has no dispersion, so it binds large fragments too weakly. A star marks what is adsorbed. Each fragment is alone in its cell on a clean face, where a film that grows is crowded and rough. Energies are electronic, with no zero-point energy unless they say so. The slab is Ti54Si36, with its lowest 48 atoms held, in a cell of 1.44 nm² by 25 Å, with a dipole correction. Its k-mesh is 2×2 shifted for structures and 3×3 shifted for energies, which are extrapolated from a Gaussian smearing of 0.2 eV. Each energy had a search for lower electronic states. rev-vdW-DF2's also tested for a magnet, and the other methods have spin only where it found one. Free molecules and solids were relaxed in rev-vdW-DF2 too, in cells and meshes of their own, and each method has one cutoff for them and the slab. Atoms count as bonded within 1.22 times the sum of their covalent radii plus 0.1 Å, and hollows of different stacking aren't told apart. Wavenumbers are with the slab held still, so by the reduced mass the stretch of a bond to one of its atoms is too low, by up to about half where that atom is much the lighter.", "search": "The learned potential PET-MAD relaxed 32 starts, which were made by docking it at random sites. It then tried 16 changes to the lowest. Another learned potential relaxed 48 more starts. DFT relaxed 5 of the proposed structures.", "known_errors": ["Against 9 binding energies of H, O and small molecules on Ru, Rh and Ir, derived from measurements, the mean absolute error was 0.33 eV (29% of the mean size) in rev-vdW-DF2, 0.49 (43%) in r²SCAN+rVV10, 0.33 (29%) in optB88-vdW and 0.29 (25%) in RPBE. In rev-vdW-DF2, all of them were too strong. RPBE's error is mostly that of NH₃ and two alkanes, which it binds too weakly or not at all. In rev-vdW-DF2, 7 differences between them of over 0.2 eV (0.61 on average) were 25% off, and 100% had the right sign. So rev-vdW-DF2 missed our pass mark (0.2 eV and 25%, with differences under 50% off and 85% right in sign). Trends between faces are barely tested. No measured case had a halogen, a precursor or a large ligand, or was on Mo or a compound.", "A random 75 early fragments were searched again, about three times as hard and from another seed. In rev-vdW-DF2 that found a state over 0.1 eV lower (3% of a mean formation energy) in 6 of them, by at most 0.8 eV. The larger ones among them had had about 50 to 65 starts on PET-MAD, where later ones have 112."], "formation_energy_eV": {"reaction": "SiH4(g) → SiH* + 1.5 H2(g)", "rev-vdW-DF2": -0.92, "r²SCAN+rVV10": -0.85, "optB88-vdW": -0.8, "RPBE": -0.44, "range": "0.48 eV, 64% of their mean size (0.12 eV without RPBE)", "signs": "agree"}, "in_rev-vdW-DF2": {"bonded": "Si to 1 Si and 3 Ti; H to 1 Ti", "bonds_to_the_slab_Å": {"Si1–Ti(s)": [2.42, 2.49, 2.9], "Si1–Si(s)": [2.7], "H2–Ti(s)": [2.01]}, "own_bonds_Å": {"Si1–H2": 1.56}, "bader_charge_e": -0.73, "bader_charges_e": {"Si1": -0.08, "H2": -0.65}, "work_function_eV": {"clean": 4.54, "with_it": 4.62}, "d_band_centre_of_the_bonded_atoms_when_clean_eV": 0.95, "moment_of_the_cell_μB": {"clean": 2.07, "with_it": 2.29}, "largest_move_of_a_slab_atom_Å": 0.22, "wavenumbers_cm-1": "106 257 261 484 852 1745", "poses_and_their_eV_above_it_on_the_structures_mesh": [["Si to 1 Si and 3 Ti; H to 1 Ti", 0.0], ["Si to 1 Si and 3 Ti", 0.13], ["Si to 1 Si and 2 Ti; H to 3 Ti", 0.19]], "structure_Å": "Si1 0.00 0.00 1.58; H2 0.41 -1.49 1.82; Ti(s) 0.64 -1.65 -0.17; Ti(s) -1.08 1.32 -0.14; Ti(s) 2.00 1.12 -0.19; Si(s) -1.90 -1.12 0.02"}, "doubts": ["Some of these results are doubtful; see the notes after them."], "notes_on_the_results": {"doubts": ["It has no spin in r²SCAN+rVV10, which would make the slab a stronger magnet. Its energy includes rev-vdW-DF2's change with spin less the clean slab's, of -0.01 eV.", "It had the program's warning on its electronic state: unconfirmed state."]}, "run_times": ["a search for a fragment's poses with the learned potential PET-MAD (92 atoms): 300 s on 16 vCPUs (Intel Xeon).", "relaxations with a learned potential, and not DFT (92 atoms): 4 s on one shared H100.", "rev-vdW-DF2 relaxation of a slab, 6 runs (90 to 92 atoms): 360 to 977 s each on 16 vCPUs (AMD EPYC, Intel Xeon).", "rev-vdW-DF2 single point on a slab, with a search for lower electronic states, 5 runs (90 to 92 atoms): 38 to 9,352 s each on 16 vCPUs (AMD EPYC, Intel Xeon).", "r²SCAN+rVV10 single point on a slab, with a search for lower electronic states, 2 runs (90 to 92 atoms): 248 to 334 s each on 16 vCPUs (AMD EPYC, Intel Xeon).", "optB88-vdW single point on a slab, with a search for lower electronic states, 2 runs (90 to 92 atoms): 889 to 1,651 s each on 16 vCPUs (AMD EPYC).", "RPBE single point on a slab, with a search for lower electronic states, 2 runs (90 to 92 atoms): 1,120 to 1,175 s each on 16 vCPUs (AMD EPYC).", "rev-vdW-DF2 force constants of an adsorbate by finite differences in the DFT code (92 atoms): 528 s on 16 vCPUs (AMD EPYC)."]}